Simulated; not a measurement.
{"property": "adsorption energy", "adsorbate": "MeOH", "adsorbate_name": "methanol", "adsorbate_formula": "CH4O", "surface": "a free monolayer of h-BN", "series": ["Adsorption of water and the alcohols, ROH, on a free monolayer of h-BN, changing the group R", "Adsorption of MeOH on layered materials, changing the material"], "definition": "The energy of the slab with one adsorbate, less those of the relaxed clean slab and the free adsorbate, so that a negative one means binding. It has no zero-point, thermal or spin–orbit term.", "method": "Plane-wave PAW DFT, with a dipole correction and Gaussian smearing of 0.01 eV, extrapolated to none. r²SCAN+rVV10 relaxed the slabs at a cutoff of 570 eV with the Γ point. rev-vdW-DF2, RPBE-D3, HSE06-D3 and ωB97M-V are self-consistent single points on those structures, at 510 eV (570 for ωB97M-V). D3 is the dftd3 library's, with zero damping for RPBE and Becke–Johnson damping for HSE06. The free adsorbate is in a box, at Γ. The DFT code's cutoffs are the middle of a smooth edge, and its single points have its search for lower electronic states. The slab's runs have no spin, and that with the adsorbate was tested for a magnetic state.", "slab": "The sheet has the bulk crystal's lattice, and one atom is held so that it can't drift. Its cell has 25 B and 25 N, and one adsorbate on one side, which is 0.74 per nm².", "search": "The learned potential PET-MAD with D3 proposed poses from 80 starts and 48 further moves. DFT took a few steps in 10 trials, and went on to relax 4. The search was for the whole molecule, and didn't look for its reactions, whose products may lie much lower. Starts were put in contact, so a barrier may lie between the gas and a structure here.", "known_errors": "Against 9 measured energies of hydrocarbons, N₂ and CO on graphite or graphene, r²SCAN+rVV10 passed our check. It missed them by 0.01 eV on average (3% of their mean), and changes between like cases by 0.02 eV (7%). The other methods' errors in the energies were 6% in rev-vdW-DF2 and 6% in RPBE-D3. No other layered crystal was checked, so this case counts as unchecked. In 76 adsorptions of molecules on silicon and, less often, its oxide and nitride, mostly weak ones, the mean differences from our values corrected to CCSD(T) were 8% (0.05 eV) for r²SCAN+rVV10, 10% for rev-vdW-DF2, 12% for ωB97M-V, 15% for RPBE-D3 and 17% for HSE06-D3. In 70 random cases, two searches that were at least as thorough as this one differed by over 0.05 eV in five (by up to 1.2 eV, or about 50%), and in a sixth only one of them found a minimum with the molecule whole. So a lower structure is missed in a few per cent or more. In 25 cases, 1.3 to 2 times the area moved the energy by 0.02 eV on average (1%), and 0.19 at most. In 27 cases on nine crystalline faces, a slab half as thick again moved it by 0.01 eV on average (1%) and 0.08 at most, but on rutile TiO₂(110) the thickness moved it by up to 0.3 eV (12%).", "adsorption_energy_eV": {"r²SCAN+rVV10": -0.22, "rev-vdW-DF2": -0.2, "RPBE-D3": -0.23, "HSE06-D3": -0.21, "ωB97M-V": -0.23}, "agreement": "The 5 functionals agree on the sign. They span 0.03 eV, or 14% of r²SCAN+rVV10's value.", "in_r²SCAN+rVV10": {"geometry": {"about": "A bond here is a distance within 0.4 Å of the sum of two covalent radii, or 0.3 Å with H.", "binding": "No atom of it is within bonding distance of the surface. It donates 1 hydrogen bond.", "hydrogen_bonds_ang": [{"adsorbate O–H···N": 2.32}], "height_of_its_lowest_O_over_the_outermost_B_and_N_ang": 3.17, "its_most_changed_bonds_free_and_adsorbed_ang": {"C–O": [[1.42, 1.418]], "C–H": [[1.095, 1.097], [1.095, 1.096], [1.088, 1.089]], "O–H": [[0.96, 0.962]]}, "largest_move_in_the_slab_but_for_H_ang": {"N": 0.05}, "shortest_distance_to_its_periodic_images_ang": 10.29}, "parts_of_the_energy_eV": {"straining_the_slab": 0.0, "straining_the_adsorbate": 0.0, "joining_the_two_in_those_shapes": -0.22}, "rVV10's_term_within_the_whole_eV": -0.11, "bader_charges_e": {"net_on_the_adsorbate's_atoms": -0.02, "at_its_closest_bonds_before_and_after": {"adsorbate H (which had bonds to 1 O)": [0.56, 0.56], "surface N (which had bonds to 3 B)": [-2.31, -2.31]}}, "dipole_of_the_free_adsorbate_debye": 1.6, "shift_of_the_vacuum_level_on_adsorption_eV": 0.35, "vibrations": {"about": "Harmonic and unscaled. The slab is fixed. Modes against the surface are rough, and those under 100 cm⁻¹ aren't listed.", "free_per_cm": [3829, 3113, 3035, 2982, 1507, 1494, 1472, 1373, 1172, 1082, 1041, 301], "adsorbed_per_cm": [3775, 3106, 3020, 2969, 1501, 1488, 1466, 1370, 1168, 1083, 1044, 379, 136, 119], "change_of_zero_point_energy_on_adsorption_eV": 0.02}, "other_relaxed_structures": [{"binding": "No atom of it is within bonding distance of the surface, and it has no ordinary hydrogen bond.", "energy_from_the_same_zero_eV": -0.22}], "structure": {"about": "In Å, from the slab's nearest atom, with z along the outward normal.", "cell_ang": [[12.503, 0.0, 0.0], [-6.251, 10.828, 0.0], [0.0, 0.0, 17.0]], "adsorbate": ["C -0.02 2.27 3.35", "O 0.04 0.86 3.16", "H 0.83 2.78 2.89", "H -0.95 2.69 2.95", "H 0.00 2.44 4.42", "H 0.01 0.68 2.22"], "nearest_atoms_of_the_slab": ["N 0.00 0.00 0.00", "B 1.25 0.72 -0.02", "B -1.25 0.72 -0.03", "N 1.25 2.16 -0.03", "N -1.25 2.16 -0.03", "B 0.00 2.89 -0.03", "B 0.00 -1.45 0.00", "B -2.50 2.89 -0.02", "B 2.50 2.89 -0.02", "N 0.00 4.33 -0.02", "N 2.50 0.00 -0.02", "N -2.50 0.00 -0.02", "N 2.50 4.33 -0.01", "B 1.25 5.05 -0.01", "N -2.50 4.33 -0.01", "B -1.25 5.05 -0.01", "N 1.25 -2.17 0.00", "N -1.25 -2.17 0.00"]}}, "orbital_levels_from_the_vacuum_eV": {"about": "A thin slab's edges differ from a thick crystal's, and may be those of either face. An empty level within 1.2 eV of the vacuum is left out.", "r²SCAN+rVV10": {"clean_slab_over_the_whole_zone": {"highest_filled": -6.03}, "free_adsorbate": {"highest_filled": -6.6}, "clean_slab_on_the_mesh": {"highest_filled": -6.44}, "with_the_adsorbate_on_the_mesh": {"highest_filled": -6.65, "shares_of_those_on_the_adsorbate": [0.93]}}, "HSE06": {"clean_slab_over_the_whole_zone": {"highest_filled": -6.57}, "free_adsorbate": {"highest_filled": -7.58}, "clean_slab_on_the_mesh": {"highest_filled": -7.0}, "with_the_adsorbate_on_the_mesh": {"highest_filled": -7.35, "shares_of_those_on_the_adsorbate": [0.0]}}}, "runs_below": "They are those on the slab with its adsorbate, and any that ran out of memory. The references' had like inputs, and are left out with their warnings. The first steps were stopped after six on purpose, which the DFT code can call a failure.", "run_times": ["search for poses with the learned potential PET-MAD-S 1.6.0 and D3 (56 atoms): 877 s on 16 vCPUs (AMD EPYC).", "r²SCAN+rVV10 first steps from several poses in the DFT code, 3 runs (56 atoms): 82 to 170 s each on 8 vCPUs (AMD EPYC).", "r²SCAN+rVV10 relaxation, 4 runs (56 atoms): 17 to 84 s each on 8 vCPUs (AMD EPYC).", "r²SCAN+rVV10 forces at displaced structures, for vibrations, in the DFT code (56 atoms): 433 s on 8 vCPUs (AMD EPYC).", "r²SCAN+rVV10 single point, 3 runs (56 atoms): 42 to 101 s each on 8 vCPUs (AMD EPYC).", "rev-vdW-DF2 and RPBE single points (56 atoms): 26 s on 8 vCPUs (AMD EPYC).", "HSE06 single point (56 atoms): 18 s on one H200.", "ωB97M-V single point (56 atoms): 16 s on one H200."]}